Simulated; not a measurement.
{"formula": "Bi2Si3O9", "space_group": "P6_3/m", "property": "vacancy", "of": {"defect": "Si vacancy", "charge": 0}, "method": {"name": "r²SCAN supercell, relaxed in a fixed cell", "program": "dft", "known_error": "In 25 pure metals the vacancy's energy was 0.3 eV from the measured one on average and up to 1.1 eV off, and five vacancies other than O's in compounds with a gap were 0.2 to 1.1 eV too low; no alloy or metallic compound was checked, and of magnetic compounds only two oxides, whose O vacancies were 0.3 and 0.9 eV too high."}, "notes": ["It is in a supercell of 84 atoms that repeats every 11.7 Å.", "In the compound the chemical potential of Si is at most its element's, and wherever it is lower, the vacancy costs less by as much.", "Only the neutral defect was calculated, though in a crystal with a gap a charged one may cost less.", "The values leave out spin–orbit coupling.", "The remaining notes are on the crystal's structure and ground state.", "With spin–orbit coupling a gap in r²SCAN is usually too narrow, so it needn't be nearer the real one than the gap without."], "caution": "Some of these results are doubtful; see the notes after them.", "values": {"formation_energy_with_its_atom_put_in_its_element_eV": 12.93, "element_as": "Si (space group Fd-3m)", "change_of_net_moment_muB": 0.0}, "structure": {"cell": {"a": 6.844, "c": 9.51}, "sites": [["Bi", "4f", "1/3", "2/3", 0.0252], ["Si", "6h", 0.2793, 0.0653, 0.25], ["O", "6h", 0.0565, 0.8102, 0.25], ["O", "12i", 0.0787, 0.6632, 0.6086]], "relaxed_in": "r²SCAN", "starting_structure": "a calculated one from the Materials Project"}, "ground_state": {"method": "r²SCAN", "program": "dft", "energy_above_hull_meV_per_atom": 3, "magnetic_order": "none"}, "notes_on_the_results": {"notes": ["With no atom moved, it would take 18.12 eV in a run without spin, and perhaps far less with spin.", "Relaxing moves the nearest atoms: 4 O by between 0.88 Å inwards and 0.39 Å outwards. That counts only the distance from the site, and the whole move is up to 1.80 Å. The distances that shorten by 0.4 Å or more, to under 3.6 Å, are 1 Bi–O from 2.70 to 2.23 Å, 1 O–O from 2.69 to 1.38 Å, 1 O–O from 2.70 to 1.51 Å, 1 Bi–O from 3.31 to 2.56 Å, 1 Bi–O from 3.31 to 2.84 Å, 1 Bi–O from 4.32 to 3.10 Å and 9 more, which may include new bonds.", "The crystal's gap in r²SCAN is 4.30 eV, and the vacancy leaves 2.0 electrons in it, about 0.3 eV above the valence band, and 2.0 electrons in it, about 0.8 eV above the valence band, and 2.0 empty states in it, about 3.9 eV above the valence band. Further empty levels lie down to about 0.1 eV under the conduction band, and further filled levels lie up to about 0.2 eV above the valence band.", "A learned potential (PET-OMat) gave DFT its first guess. It also pushed the atoms around this vacancy to look for other minima, and the lowest that it reached in that way led DFT to a higher form. Six further starting structures for DFT had a new bond or two between the vacancy's anions. Those gave no clearly lower form. Also relaxed: the same site from a pushed guess, 0.27 eV higher (its largest move is O's 1.66 Å, its shortest new contact is O–O at 1.37 Å and its highest filled level lies about 0.7 eV above the valence band); the same site from a starting structure with bonded anions, 0.30 eV higher (its largest move is O's 1.76 Å, its shortest new contact is O–O at 1.44 Å and its highest filled level lies about 0.4 eV above the valence band); the same site from a starting structure with bonded anions, 0.92 eV higher (its largest move is O's 0.76 Å, its shortest new contact is O–O at 1.46 Å and its highest filled level lies about 1.1 eV above the valence band); the same site from a starting structure with bonded anions, 1.14 eV higher; the same site from a starting structure with bonded anions, 2.04 eV higher; the same site from the undistorted crystal, 3.06 eV higher.", "The remaining notes are on the crystal's structure and ground state.", "Without spin–orbit coupling, a wide gap in r²SCAN of an oxide of Bi is typically within about 10% of the measured edge of absorption."]}, "run_times": {"this_property": ["The learned potential PET-OMat, relaxations of a supercell with a vacancy (83 atoms, 1 defect position): 3.3 min on 16 vCPUs (AMD EPYC).", "r²SCAN relaxation in a fixed cell, 12 runs (9 k-points): from 47 s (84 atoms, 7 steps) to 3.8 min (83 atoms, spin-polarised, 13 steps) on 16 vCPUs (AMD EPYC), summing to 25 min.", "r²SCAN single point, 21 runs (83 atoms): from 34 s (9 k-points) to 78 s (9 k-points, spin-polarised) on 16 vCPUs (AMD EPYC), summing to 20 min.", "r²SCAN single point, 2 runs (28 atoms): 9 s (3×3×3 k-mesh) and 10 s (48 k-points) on 4 vCPUs (AMD EPYC).", "Together these used 13 vCPU-hours.", "Its runs, timed or not, include those on the perfect crystal, but not any shared ones behind its element's energy."]}}